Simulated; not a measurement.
{"formula": "YAuS2", "space_group": "R-3m", "property": "point defect", "of": {"defect": "P on S's site"}, "method": {"name": "r²SCAN+rVV10 supercell at one k-point, searched from several starting structures in PBEsol, corrected for its size, and set against HSE06's band edges", "program": "VASP 6.6.1, with our DFT code for the band edges and the permittivity, and pydefect 0.10.1 for the correction", "known_error": "Twenty-four acceptors' levels were 0.26 eV from measured ones on average, and mostly too deep, and localised holes were up to 0.8 eV too deep; formation energies were 0.5 eV off for Schottky and Frenkel pairs, nearly all in halides, and a like calculation of neutral oxygen vacancies was 0.8 eV off."}, "notes": ["Charges from +1 to −1 were calculated, in a supercell of 48 atoms whose images lie 11.2 Å apart. There, at one mean-value k-point, away from Γ, VASP relaxed eleven defect structures with PBEsol, and then, with r²SCAN+rVV10, the best at each charge that the defect held. A relaxation stops, often at its first step in the second functional, once it is predicted to gain under 4 meV more in the first or 8 meV in the second, and that gain is counted. One that runs out of steps may have up to 50 meV left. The size correction (after Kumagai and Oba) uses a static permittivity of 9.0 to 10.0 by axis.", "The remaining notes are on the crystal's structure and ground state.", "The gap in r²SCAN+rVV10 is typically 20 to 30% too narrow, by our tests.", "With spin–orbit coupling a gap in r²SCAN+rVV10 is usually too narrow, so it needn't be nearer the real one than the gap without."], "caution": "Some of these results are doubtful; see the notes after them.", "values": {"host_band_gap_eV": 2.76, "stable_charges": [1, 0, -1], "transition_levels": [{"charges": "+1/0", "above_valence_band_eV": null, "below_conduction_band_eV": null}, {"charges": "0/-1", "above_valence_band_eV": 0.96, "below_conduction_band_eV": 1.8, "kind": "hole localised at the defect"}], "formation_energy_with_fermi_level_at_valence_band_top_eV": {"+1": 2.96, "0": 3.38, "-1": 4.34}, "formation_energy_with_fermi_level_in_mid_gap_eV": 2.96, "growth_for_these_energies": {"favours_the_defect": "most", "chemical_potentials_from_elements_at_0_K_eV": {"P": -0.9, "S": -0.18}, "in_equilibrium_with": ["the phases into which the crystal would decompose, in its place", "elemental Au", "solid AuS from our own calculations", "solid Y₂S₃ from the Materials Project", "solid YPS₄ from the Materials Project"]}, "unpaired_electrons": {"+1": 2, "0": 1, "-1": 0}}, "structure": {"cell": {"a": 4.06, "c": 22.081}, "sites": [["Y", "3a", 0, 0, 0], ["Au", "3b", 0, 0, 0.5], ["S", "6c", 0, 0, 0.3968]], "relaxed_in": "r²SCAN+rVV10", "starting_structure": "a calculated one from the Alexandria database"}, "ground_state": {"method": "r²SCAN+rVV10", "program": "our DFT code", "energy_above_hull_meV_per_atom": 78, "magnetic_order": "none"}, "notes_on_the_results": {"notes": ["Aligned by the mean electrostatic potential, HSE06's valence-band top lies 0.41 eV below r²SCAN+rVV10's, and its conduction-band bottom 0.28 eV above r²SCAN+rVV10's, whose gap is 2.06 eV with the supercell's settings. These values leave out spin–orbit coupling, which narrows the ground state's gap by 0.18 eV. Unless it is said below, a deep level stays put while those edges move, so its depth changes by that edge's shift.", "The level (+1/0) isn't settled, since if the localised hole comes out too deep, it comes out too near the valence band. The crossing (+1/−1) doesn't depend on that, and lies 0.69 eV above the valence-band top. At the level (0/−1) the hole is localised on and around one P (one with 1 Au and 3 Y neighbours). Its energy is taken from the orbital that it empties, in the distorted cell with that orbital filled, since r²SCAN would spread it out, and moves with the valence-band top from r²SCAN to HSE06. In our tests holes that spread this far over their neighbours came out 0.2 to 0.3 eV too deep in a cell of the usual size.", "At a charge of −1, it has 1 Au at 2.26 Å and 3 Y at 2.69 Å, where S had 1 Au at 2.28 Å and 3 Y at 2.73 Å. At a charge of +1, with two unpaired electrons and 48% of the atoms' spin on one P, it has 1 Au at 2.19 Å and 3 Y at 3.00 Å, where S had 1 Au at 2.28 Å and 3 Y at 2.73 Å. At a charge of 0 the defect has the localised hole. 33% of its orbital is on one P, with 18% on one Au and 22% in all on two Y nearby. The P's bond to Au, of 2.26 Å, shortens by 0.03 Å, and its 3 bonds to Y, of 2.69 Å, lengthen by 0.12 Å.", "These energies put the crystal 78 meV per atom above its competing phases of other formulas, so it is taken as level with them, which narrows the chemical potentials' range or fixes them.", "The following capture's numbers are only for information, and aren't settled, since the carrier is loosely trapped, and in GaN such a one's emission came out 0.8 eV too low. At a charge of 0 the defect can capture an electron from the conduction-band bottom, which frees 1.80 eV. The atoms then move, by 2.7 amu^½ Å in mass-weighted distance, and give 0.37 eV to phonons, so the emission peaks at 1.43 eV. Of that relaxation, 0.14 eV is the correction for the cell's size, mostly for the ions' polarisation beyond it. The motion and its forces are only those within the cell. By the forces that set off that motion, the phonons' mean energy is 30 meV, and so the Huang–Rhys factor is 12. That makes the band 0.25 eV wide at half its height in the cold, and 0.34 eV at 300 K. The two states' parabolas cross 1.4 eV up, which is the classical barrier to capture without light. Any error in HSE06's gap passes into these energies.", "These numbers aren't settled, and are only for information. Counted from the valence-band top, the runs put the level (+1/0) at 0.42 eV.", "No growth is in equilibrium with so unstable a crystal. Its own atoms' chemical potentials are on average 0.08 eV higher than those that are used, and one element's may be many times that, which would shift the formation energies, but not the levels.", "The charge 0 is stable by only 0.27 eV, which is within this method's error, so it may not be stable at all. Each charge's spin was chosen at a k-point that splits degenerate levels, and in PBEsol unless another came close there, so a higher one may be the true one. Only the nearest neighbours are listed, so longer bonds may be left out. HSE06 often makes so wide a gap too narrow, by a few tenths of an eV or, in the widest, by over 2 eV, so levels may lie further from one edge or both than is given, and one just inside the true gap may be missed. The edges' error also passes into the formation energies of charged states, and of those with a shallow or localised carrier.", "The remaining notes are on the crystal's structure and ground state.", "Another structure of this formula, one built by analogy with a form of YCuS₂, in space group Pnma, lies 37 meV per atom below the crystal."]}, "run_times": {"this_property": ["Our DFT code, r²SCAN single point, 2 runs (4 atoms): 4 s (100 k-points) and 7 s (400 k-points) on 4 vCPUs (AMD EPYC).", "Our DFT code, r²SCAN single point with band energies, 4 runs (4 atoms): from 5 s (100 k-points, bands at 18 k-points) to 7 s (196 k-points, bands at 4 k-points) on 4 vCPUs, summing to 24 s.", "Our DFT code, HSE06 single point with band energies (4 atoms, 100 k-points, bands at 4 k-points): 24 s on 16 vCPUs (Intel Xeon).", "Our DFT code, r²SCAN DFPT Γ-point phonons, permittivity and Born charges with their ground state (4 atoms, 196 k-points, further k-points of its own for the field's response): 47 s on 4 vCPUs (Intel Xeon).", "pydefect, finite-size charge corrections, 16 runs: 2 to 3 s each on 4 vCPUs (AMD EPYC), summing to 34 s.", "Its runs, timed or not, include those on the perfect crystal, and any on an element, but not those behind its hull of competing phases."]}}